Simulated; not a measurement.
{"formula": "CaGeS2", "space_group": "Pmc2_1", "property": "second-order optical susceptibility", "method": {"name": "r²SCAN perturbation theory to third order, for the electrons at low frequency with the ions held", "program": "The DFT code, with our own scripts for the figures over directions", "known_error": "In our tests on CdTe, ZnGeP₂, GaAs and ZnO, whose gaps in r²SCAN are under 1.5 eV, the largest entries were 1.2, 1.2, 1.35 and 3.2 times those measured with infrared light (ZnO's by Zu et al., arXiv:2304.14532), and a smaller entry was far rougher."}, "notes": ["The response has local fields but no excitons, and keeps r²SCAN's own gap, which is about 0.8 eV on its k-mesh, though a mesh can miss the band edges.", "d is half of χ⁽²⁾, in Voigt's notation with x, y and z along a, b and c. Symmetry, and Kleinman's at low frequency, gives the entries that aren't listed, and all change sign in the inverted crystal.", "A powder's d is Kurtz and Perry's root mean square over orientations, which ignores phase matching. The largest d is a size, without its sign."], "structure": {"cell": {"a": 3.929, "b": 3.971, "c": 10.846}, "sites": [["Ca", "2a", 0, 0.1901, 0], ["Ge", "2b", 0.5, 0.3786, 0.2346], ["S", "2a", 0, 0.2402, 0.7252], ["S", "2b", 0.5, 0.3097, 0.4454]], "relaxed_in": "r²SCAN", "starting_structure": "a calculated one from the Open Quantum Materials Database"}, "values": {"powder_d_pm_per_V": 42.7, "largest_d_with_pump_and_harmonic_polarised_alike_pm_per_V": 71.1, "light_polarised_for_that_d": "at θ = 53° from z and φ = 0° from x", "d_pm_per_V": {"d31": -59.0, "d33": -14.5, "d32": -14.2}, "refractive_indices_for_light_polarised": {"along a": 3.485, "along b": 3.039, "along c": 2.737}, "miller_ratio_pm_per_V": 0.066}, "ground_state": {"method": "r²SCAN", "program": "dft", "energy_above_hull_meV_per_atom": 87, "magnetic_order": "none"}, "notes_on_the_results": {"notes": ["Miller's ratio is the powder's d over the cube of the mean linear susceptibility. The run bounds its own numerical error at 0.02 pm/V in an entry of d.", "The remaining notes are on the crystal's structure and ground state.", "At its size, the gap in r²SCAN is typically 20 to 40% too narrow, by our tests, and can be under half the real one."]}, "run_times": {"this_property": ["r²SCAN DFPT Raman tensors and χ⁽²⁾ with their ground state (8 atoms, 108 k-points, 1,440-point k-mesh for the density and further k-points of its own for the field's response): 14 min on 16 vCPUs (Intel Xeon)."]}}